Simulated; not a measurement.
{"formula": "Ce2FeO2S2", "space_group": "C2/m", "property": "magnetic ground state among collinear orders", "method": {"name": "r²SCAN", "program": "dft", "known_error": "On compounds of Ce, Yb and the actinides in our tests, it told rightly whether a magnet has a net moment or is an antiferromagnet in 29 of 41, and gave moments to 30 of 43 that have no magnetic order. Its competing phases and elements may have used any of our builds. Put on one zero, their energies agreed within 0.13 meV per atom in nine of ten, but about one magnetic run in fifty ended in another state."}, "notes": ["The moments are spins alone, and a site's is that within a sphere whose radius is about 0.4 of its atom's shortest bond.", "r²SCAN leaves the 4f electron of trivalent Ce at the Fermi level, which can make an insulator a metal. A partly filled 4f shell has several states in r²SCAN, and a calculation can end in one that is up to 0.1 eV per atom above the lowest.", "Beside the open 4f shell of trivalent Ce, Eu or Yb, the gap in r²SCAN usually opens at the 4f levels, and was 4 to 8 times too narrow in our tests on five oxides.", "The moment on Ce is the spin alone, without the orbital moment, which opposes the spin and is usually larger.", "r²SCAN puts the magnetic metals Cr, Fe and Co too low in energy beside many of their compounds, so this crystal's energy above the hull may be too high."], "caution": "Some of these results are doubtful; see the notes after them.", "structure": {"cell": {"a": 11.171, "b": 3.856, "c": 6.852, "beta": 121.5}, "sites": [["Ce", "4i", 0.1889, 0, 0.7269], ["Fe", "2a", 0, 0, 0], ["O", "4i", 0.1934, 0, 0.0818], ["S", "4i", 0.4392, 0, 0.6817]], "relaxed_in": "r²SCAN", "starting_structure": "a calculated one from the Alexandria database"}, "values": {"magnetic_order": "antiferromagnetic", "kind_of_order_is_decided_in_this_method": true, "net_moment_μB_per_formula_unit": 0.0, "site_moments_μB": {"Ce": [0.93, -0.93], "Fe": [3.17, -3.17], "O": [0.07, -0.07]}, "list_of_orders": [{"order": "the ground state's order (spins opposed in all of the Fe–Fe pairs at 3.87 Å, half at 5.92 Å, none at 6.85 Å, all of the Ce–Fe pairs at 3.49 Å and half at 3.53 Å)", "energy_meV_per_magnetic_atom": -3.5}, {"order": "spins opposed in none of the Fe–Fe pairs at 3.87 Å, all at 5.92 Å, all at 6.85 Å, all of the Ce–Fe pairs at 3.49 Å and none at 3.53 Å", "energy_meV_per_magnetic_atom": -2.3}, {"order": "parallel spins", "energy_meV_per_magnetic_atom": 0}, {"order": "Ce opposed to Fe (spins opposed in none of the Fe–Fe pairs at 3.87 Å, none at 5.92 Å, none at 6.85 Å, all of the Ce–Fe pairs at 3.49 Å and all at 3.53 Å)", "energy_meV_per_magnetic_atom": 2.1}]}, "ground_state": {"method": "r²SCAN", "program": "dft", "energy_above_hull_meV_per_atom": 83}, "notes_on_the_results": {"notes": ["By their coarse meshes of k-points, the list's energies can be several meV off.", "Fe spins are opposed in all of the Fe–Fe pairs at 3.86 Å. Ce spins are parallel out to 3.71 Å, and opposed in half of the Ce–Ce pairs at 3.77 Å and in all at 3.86 Å.", "This is the lowest state found from 14 collinear starts. The list's distances and energies, per Ce or Fe atom, are from rougher runs with fewer k-points, on the structure relaxed from parallel spins. With the two compared states relaxed and with the full k-points, this state lies 3.8 meV per Ce or Fe atom below parallel spins. The list leaves out further states, from +0.7 up."]}}